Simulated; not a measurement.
{"formula": "FePd3Zn2", "space_group": "P4/mmm", "property": "altermagnetism and spin splitting", "method": {"name": "r²SCAN", "program": "dft", "known_error": "Its classing of a given order agreed with a second analysis for all 137 antiferromagnets in our tests, so it is as sure as the calculated order and structure."}, "notes": ["These values belong to the calculated collinear order, which may well not be the real one, and another order would have others.", "The remaining notes are on the crystal's structure and ground state.", "r²SCAN puts the magnetic metals Cr, Fe and Co too low in energy beside many of their compounds, so one that has been made can seem unstable, most of all where that element is among its competing phases.", "r²SCAN can give a metal moments that are too large, or that the real one lacks, and can choose the wrong order."], "caution": "The crystal's structure or ground state is in some doubt; see the notes after the results.", "structure": {"cell": {"a": 2.833, "c": 10.378}, "sites": [["Fe", "1a", 0, 0, 0], ["Pd", "1d", 0.5, 0.5, 0.5], ["Pd", "2h", 0.5, 0.5, 0.1689], ["Zn", "2g", 0, 0, 0.3345]], "relaxed_in": "r²SCAN", "starting_structure": "a calculated one from the Alexandria database"}, "values": {"is_altermagnet": false, "largest_spin_moment_within_a_sphere_μB": 3.36}, "ground_state": {"method": "r²SCAN", "program": "dft", "energy_above_hull_meV_per_atom": 22, "magnetic_order": "antiferromagnetic", "kind_of_order_is_decided_in_this_method": false}, "notes_on_the_results": {"notes": ["In the calculated order, spins are parallel out to 10.21 Å, and opposed in all of the Fe–Fe pairs at 10.38 Å and in all at 10.76 Å. The real crystal's pattern can be another.", "It isn't an altermagnet, since a translation takes one spin's atoms to the other's, which makes the two spins' bands the same at every k-point. None of the orders that were searched is one.", "The remaining notes are on the crystal's structure and ground state.", "The magnetic order is undecided, since the lowest states are too close to rank with confidence."]}}